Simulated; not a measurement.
{"title": "The residual resistivity of Al4Ca (space group I4/mmm) with Ca on sites of Al, 6.0 for each 100 of all its sites, which is 8% of its Al sites", "composition, at.%": {"Ca": 26.0, "Al": 74.0}, "the perfect crystal": "Al4Ca (space group I4/mmm), I4/mmm (139)", "series": ["The residual resistivity of Al4Ca (space group I4/mmm) with Ca on sites of Al", "The residual resistivity of Al4Ca (space group I4/mmm) with defects, about 6 for each 100 of all the crystal's sites", "The residual resistivity of aluminides with the other element on sites of Al, about 6 for each 100 of all the crystal's sites"], "method": "The Kubo–Greenwood formula, summed by our own script on the levels and velocities of plane-wave PAW DFT in VASP 6.6.1, in r²SCAN, PBEsol and LDA, all on structures that PBEsol relaxed at 400 eV on 2×2×2 k-points. Each method has one self-consistent run on each cell, on 8 other inequivalent k-points, at 400 eV, with a Gaussian smearing of 0.1 eV and the PBE PAW datasets Al and Ca_sv. The runs have no spin, and no moments were tried. A periodic cell conducts perfectly by itself, so each one's conductivity, as a mean over directions, was summed with an added scattering rate η of 0.1 to 0.5 eV (a Lorentzian's half width), and fitted to 1/(ρ + aη) + cη. The result is the cells' mean ρ, and the extrapolation is our own. The atoms are at rest, so it leaves out phonons, as well as grain boundaries, surfaces, spin–orbit coupling and localisation beyond the cell.", "structures found by": "Three supercells of different shapes each had 40 Ca and 160 Al sites. In each, 12 random Al atoms were replaced by Ca. Each cell was shaken and relaxed on the learned potential PET-MAD, and PBEsol then relaxed its atoms and its cell. The disorder is frozen in, and wasn't annealed. We didn't calculate whether the crystal would hold so much, or would hold it in this form, so a real film may instead have other defects, clusters or a second phase.", "our tests": "We compared about 680 of our results with about 3 defects for each 100 sites, in PBEsol, with the dilute limit by another method and program, which they needn't match exactly. In hosts with ample carriers, about 530 defects with no spin gave a median of 0.99 times that limit, with four fifths between 0.78 and 1.22 times, and all between 0.3 and 2.5. Another 70 weak scatterers, whose limit is under 5 µΩ·cm, gave 0.8 to 2.3 times, and 34 that were run with spin 0.2 to 1.9. In semimetals and other hosts with few carriers, 46 gave 0.1 to 3.3 times. That leaves out the cases that we call unresolved and ten whose guests lay in another place, and no larger amount was compared. The functionals share these errors, so their spread is no bound on them.", "lab check": "This method narrowly passed its lab check on crystals. r²SCAN (or PBEsol, for three with moments) was off by a factor of 1.32 on average, where our limit for passing is 1.35, against the measured residual resistivities of 21 crystals with 2 to 26% of vacancies or solutes. It gave 0.6 to 1.3 times the measured value, but 3.5 times for one nitride whose perfect crystal is unstable. It put in the right order all ten pairs that differ only in amount, and whose measured values differ by over 20%. None had interstitials or exchanged atoms, and none was of NiAl, TiN, Ru, Mo, Rh or Ir.", "doubts": ["Some of these results are doubtful; see the notes after them."], "results": {"r²SCAN": {"the residual resistivity, in µΩ·cm": 164, "the same from each cell alone, µΩ·cm": [153, 182, 156], "the same from η of 0.2 to 0.6 eV, µΩ·cm": 165, "the same for the perfect crystal, which should give zero, µΩ·cm": 4.0, "states at the Fermi level, per eV and atom": 0.32, "the perfect crystal's states there": 0.3}, "PBEsol": {"the residual resistivity, in µΩ·cm": 136, "the same from each cell alone, µΩ·cm": [129, 149, 129], "the same from η of 0.2 to 0.6 eV, µΩ·cm": 138, "the same for the perfect crystal, which should give zero, µΩ·cm": 4.3, "states at the Fermi level, per eV and atom": 0.38, "the perfect crystal's states there": 0.36}, "LDA": {"the residual resistivity, in µΩ·cm": 136, "the same from each cell alone, µΩ·cm": [130, 150, 130], "the same from η of 0.2 to 0.6 eV, µΩ·cm": 139, "the same for the perfect crystal, which should give zero, µΩ·cm": 4.3, "states at the Fermi level, per eV and atom": 0.38, "the perfect crystal's states there": 0.35}}, "the methods' range, as % of their mean": 19, "the resistivity over the number of defects for each 100 of all the sites, µΩ·cm": {"r²SCAN": 27, "PBEsol": 23, "LDA": 23}, "each element's rough share of the states at the Fermi level within the atoms' spheres, in r²SCAN, %": {"Ca": 40, "Al": 60}, "the relaxed cells, in PBEsol": {"density, g/cm³": 2.31, "the perfect crystal's density, g/cm³": 2.37, "swelling over the perfect crystal with as many sites, % by volume (unsure by 0.5 points or more)": 5.4, "the largest principal strain of any cell against the perfect crystal, at equal volumes, % (unsure by up to 2 points)": 2.9, "rms move of the atoms from their sites, Å": 0.58, "shortest and typical distance from an atom of the first element to the nearest of the second, Å": {"Ca–Ca": [2.9, 3.62], "Ca–Al": [2.82, 3.1], "Al–Al": [2.51, 2.62]}}, "the first cell": {"vectors, Å": [[-0.212, 8.594, -11.418], [-0.164, -13.053, -11.542], [-17.551, 0.037, -0.301]], "atoms, Å": [["Al", -15.63, -4.35, -14.65], ["Al", -15.68, -6.36, -13.0], ["Al", -15.67, -6.34, -10.36], ["Al", -13.4, -6.55, -14.44], ["Al", -13.43, -6.42, -8.86], ["Al", -13.38, 0.11, -18.64], ["Al", -13.47, -0.11, -16.11], ["Al", -11.02, -9.2, -8.77], ["Al", -11.15, -4.68, -14.4], ["Al", -10.97, -6.98, -12.81], ["Al", -11.15, -6.85, -10.16], ["Al", -9.08, -6.81, -14.75], ["Al", -8.78, -6.45, -8.73], ["Al", -9.02, -0.06, -18.68], ["Al", -9.06, -0.12, -16.08], ["Al", -6.47, -8.63, -8.65], ["Al", -7.63, -4.76, -13.8], ["Al", -6.45, -7.08, -13.11], ["Al", -6.58, -6.56, -10.42], ["Al", -3.98, -7.07, -14.24], ["Al", -4.43, -6.57, -8.79], ["Al", -4.55, -0.08, -18.52], ["Al", -4.69, -0.12, -15.93], ["Al", -2.07, -8.7, -8.52], ["Al", -2.57, -4.55, -14.42], ["Al", -1.95, -6.5, -12.65], ["Al", -2.11, -6.58, -10.13], ["Al", -17.64, -6.66, -14.77], ["Al", -17.64, -6.42, -8.7], ["Al", -17.67, -0.05, -18.66], ["Al", -0.29, -0.08, -15.78], ["Al", -15.34, -8.61, -8.81], ["Al", -15.6, -0.1, -14.55], ["Al", -15.44, -2.27, -13.02], ["Al", -15.5, -2.3, -10.47], ["Al", -13.27, -2.31, -14.54], ["Al", -15.58, 4.07, -14.52], ["Al", -15.34, 1.97, -12.91], ["Al", -15.44, 1.97, -10.4], ["Al", -13.31, 1.99, -14.57], ["Al", -13.38, -2.25, -8.83], ["Al", -13.23, -4.38, -7.24], ["Al", -13.21, -4.45, -4.66], ["Al", -11.1, -4.49, -8.77], ["Al", -11.25, -0.27, -14.59], ["Al", -11.1, -2.4, -12.94], ["Al", -11.17, -2.29, -10.31], ["Al", -8.95, -2.31, -14.47], ["Al", -11.18, 4.01, -14.6], ["Al", -11.2, 1.82, -13.0], ["Al", -11.35, 1.82, -10.38], ["Al", -8.9, 2.02, -14.47], ["Al", -8.95, -2.12, -8.73], ["Al", -8.85, -4.33, -7.25], ["Al", -8.78, -4.45, -4.69], ["Al", -6.63, -4.45, -8.77], ["Al", -6.91, -0.24, -14.46], ["Al", -6.67, -2.48, -12.98], ["Al", -6.82, -2.3, -10.38], ["Al", -4.45, -2.31, -14.42], ["Al", -6.78, 1.86, -12.83], ["Al", -6.93, 2.13, -10.26], ["Al", -4.55, 2.08, -14.37], ["Al", -4.68, -2.3, -8.83], ["Al", -4.43, -4.48, -7.24], ["Al", -4.0, -4.47, -4.71], ["Al", -2.17, -4.44, -8.67], ["Al", -2.53, -0.09, -14.34], ["Al", -2.32, -2.31, -12.83], ["Al", -2.45, -2.3, -10.26], ["Al", -17.64, -2.22, -14.55], ["Al", -3.32, 4.5, -13.52], ["Al", -2.23, 2.17, -12.88], ["Al", -2.36, 2.08, -10.26], ["Al", -17.46, 2.02, -14.47], ["Al", -0.18, -2.25, -8.78], ["Al", -17.65, -4.18, -7.19], ["Al", -15.49, -4.29, -8.71], ["Al", -15.59, 0.08, -3.13], ["Al", -15.77, 6.38, -13.14], ["Al", -15.44, 6.4, -10.47], ["Al", -13.1, -2.37, -3.05], ["Al", -13.42, 2.05, -8.72], ["Al", -13.3, -0.17, -7.19], ["Al", -13.27, -0.14, -4.58], ["Al", -11.05, -0.19, -8.65], ["Al", -10.84, -0.53, -3.46], ["Al", -10.94, 6.17, -13.05], ["Al", -11.06, 6.37, -10.54], ["Al", -8.71, -2.15, -3.4], ["Al", -9.17, 1.93, -8.85], ["Al", -8.87, -0.01, -6.92], ["Al", -6.85, -0.16, -8.79], ["Al", -6.05, 0.63, -1.12], ["Al", -6.19, -1.18, -3.08], ["Al", -3.59, -2.05, -3.77], ["Al", -4.65, 1.86, -8.95], ["Al", -4.62, -0.11, -7.28], ["Al", -4.75, 0.33, -4.76], ["Al", -2.4, -0.11, -8.78], ["Al", -3.69, 0.15, -2.29], ["Al", -4.75, 6.56, -12.56], ["Al", -1.9, 6.54, -10.34], ["Al", -17.49, -0.55, -7.01], ["Al", -15.45, -0.21, -8.8], ["Al", -15.6, -8.58, -14.54], ["Al", -15.04, -10.78, -12.93], ["Al", -15.03, -10.8, -10.39], ["Al", -13.24, 2.26, -3.37], ["Al", -13.19, 6.56, -8.91], ["Al", -13.42, 4.4, -7.37], ["Al", -13.7, -8.56, -16.35], ["Al", -11.32, 4.15, -9.0], ["Al", -13.46, -2.13, -19.95], ["Al", -13.37, -4.45, -18.65], ["Al", -13.38, -4.47, -16.06], ["Al", -11.67, -8.61, -14.78], ["Al", -10.66, 1.96, -3.12], ["Al", -9.37, -9.29, -13.54], ["Al", -9.23, 6.45, -8.7], ["Al", -9.3, 4.14, -7.35], ["Al", -9.51, -9.18, -16.29], ["Al", -7.27, 4.6, -9.05], ["Al", -8.75, -2.26, -20.14], ["Al", -9.11, -4.36, -18.61], ["Al", -8.99, -4.47, -16.05], ["Al", -7.14, -8.73, -15.29], ["Al", -6.93, -9.85, -12.87], ["Al", -6.42, -10.73, -10.45], ["Al", -4.05, -6.4, -20.19], ["Al", -4.88, 4.49, -7.67], ["Al", -4.96, -8.06, -16.64], ["Al", -2.08, 4.48, -8.68], ["Al", -4.55, -2.17, -20.12], ["Al", -4.48, -4.36, -18.58], ["Al", -2.11, -4.42, -19.97], ["Al", -1.92, -8.81, -13.93], ["Al", -2.03, -11.17, -12.74], ["Al", -1.94, -10.79, -10.1], ["Al", -17.27, -10.77, -14.27], ["Al", -17.66, -6.42, -20.29], ["Al", -17.62, 4.49, -7.19], ["Al", -0.26, -9.05, -15.92], ["Al", -15.58, 4.24, -8.92], ["Al", -17.53, -2.15, -20.28], ["Al", -17.6, -4.25, -18.7], ["Al", -0.3, -4.39, -15.83], ["Al", -15.45, -4.47, -20.32], ["Ca", -15.7, -6.45, -17.42], ["Ca", -13.74, -8.08, -11.61], ["Ca", -11.33, -6.59, -17.43], ["Ca", -8.74, -8.6, -10.78], ["Ca", -7.53, -6.86, -17.78], ["Ca", -4.12, -8.66, -11.3], ["Ca", -2.26, -6.47, -17.22], ["Ca", -17.42, -8.7, -11.57], ["Ca", -15.56, -2.2, -17.32], ["Ca", -15.69, 2.17, -17.35], ["Ca", -13.25, -4.43, -11.63], ["Ca", -11.27, -2.25, -17.28], ["Ca", -11.21, 2.05, -17.37], ["Ca", -9.1, -4.47, -11.23], ["Ca", -6.82, -2.14, -17.39], ["Ca", -6.79, 2.05, -17.31], ["Ca", -6.53, 4.46, -14.21], ["Ca", -4.48, -4.54, -11.67], ["Ca", -2.41, -2.26, -17.13], ["Ca", -2.2, -6.65, -5.97], ["Ca", -17.72, -4.21, -11.75], ["Ca", -0.73, -3.97, -3.94], ["Ca", -15.27, -2.35, -5.84], ["Ca", -13.33, -0.26, -11.75], ["Ca", -11.07, -2.34, -6.05], ["Ca", -8.97, -0.22, -11.62], ["Ca", -7.9, 1.13, -3.85], ["Ca", -6.6, -2.29, -6.09], ["Ca", -7.73, 6.52, -11.71], ["Ca", -4.61, -0.17, -11.62], ["Ca", -2.47, -2.23, -6.54], ["Ca", -1.18, -1.53, -1.8], ["Ca", -17.7, -0.11, -11.78], ["Ca", -0.17, 1.88, -8.26], ["Ca", -1.28, 0.6, -4.27], ["Ca", -15.38, 2.03, -5.87], ["Ca", -13.3, 4.18, -11.76], ["Ca", -13.15, -0.39, -0.63], ["Ca", -11.23, -4.01, -20.69], ["Ca", -11.38, 2.03, -6.21], ["Ca", -11.83, -10.24, -11.84], ["Ca", -9.32, 3.71, -11.63], ["Ca", -9.23, -12.25, -12.17], ["Ca", -6.82, -4.86, -20.57], ["Ca", -6.73, 2.35, -6.7], ["Ca", -4.54, -10.2, -14.59], ["Ca", -4.58, 4.24, -10.76], ["Ca", -4.08, -4.22, -22.27], ["Ca", -5.46, -4.99, -15.77], ["Ca", -2.95, 2.54, -6.4], ["Ca", -17.57, 4.1, -11.7], ["Ca", -17.42, -4.16, -22.85]]}, "notes_on_the_results": {"doubts": ["In the relaxation up to 22% of a cell's atoms on sites moved by over 0.6 Å, so the lattice has partly rebuilt itself, and the name says only how it began."]}, "run_times": ["relaxations with the learned potential PET-MAD, and not DFT, 4 runs (200 atoms): 40 to 604 s each on 4 vCPUs (AMD EPYC, Intel Xeon).", "PBEsol relaxation, in VASP, 5 runs (200 atoms): 413 to 7,541 s each on 32 vCPUs (AMD EPYC, Intel Xeon).", "r²SCAN single point with optical matrix elements, in VASP, 6 runs (200 atoms): 1,131 to 5,173 s each on 32 vCPUs (AMD EPYC, Intel Xeon).", "PBEsol single point with optical matrix elements, in VASP, 6 runs (200 atoms): 689 to 2,042 s each on 32 vCPUs (AMD EPYC, Intel Xeon).", "LDA single point with optical matrix elements, in VASP, 6 runs (200 atoms): 900 to 1,656 s each on 32 vCPUs (AMD EPYC, Intel Xeon)."]}